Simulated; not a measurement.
{"formula": "DyAgPb", "space_group": "P6_3mc", "property": "optical response and colour of a metal", "method": {"name": "r²SCAN", "program": "our DFT code", "known_error": "In our tests on 21 metals, its reflectance near 633 nm missed the measured one by 4 percentage points in the median, but by 19 to 28 in copper, TiN and AuAl₂, and in an earlier test by 38 in VN."}, "notes": ["The spectrum is that of independent particles, without local fields or spin–orbit coupling. The free electrons' damping isn't calculated, but taken as 0.1 eV. The transitions between bands are smeared by 0.1 eV, and their lifetimes, which would smooth peaks and dips, are left out.", "A reflectance is a flat surface's at normal incidence, and the colour is that of its mirror reflection in daylight. They and ε are means over polarisations. The film is free-standing and has that mean ε, and the sunlight is AM1.5G. The sphere is far smaller than the wavelength, and a value for a range is a mean over photon energy.", "r²SCAN puts the filled d bands of Ag too high, so any transitions from them begin too low, in a true metal by some tenths of an eV. The 4f electrons of Dy are held in the core, so every transition from or to them is missing.", "The lowest plasmon is taken as the first energy at which ε₁ rises through zero with an ε₂ under 2, or under 5 if that zero is sharp. The strongest peak of energy loss can lie far higher. Over 8 eV ε₁ often grazes zero, so the plasmon can be many eV wide, and another zero could have counted. Its energy hasn't been tested against measurement.", "The remaining notes are on the crystal's structure and ground state.", "Dy is calculated as trivalent, with its 4f electrons held in the core, so their moment and levels are left out. Its PAW file is pslibrary's, regenerated with an added f projector that was set by agreement with VASP.", "The ground state's values with spin–orbit coupling are our DFT code's without it, plus the changes that VASP finds in r²SCAN, since our DFT code can't add it with our PAW files that hold 4f electrons in the core."], "caution": "The crystal's structure or ground state is in some doubt; see the notes after the results.", "values": {"unscreened_plasma_energy_of_free_electrons_eV": 1.91, "least_unscreened_plasma_energy_over_polarisations_eV": 1.36, "polarisation_of_plasmon_and_onset": "across c", "lowest_plasmon_eV": 12.75, "interband_onset_eV": null, "reflectance_percent": {"450 nm": 50, "550 nm": 55, "633 nm": 58, "650 nm": 58}, "permittivity_at_633_nm": {"ε1": 8.6, "ε2": 31}, "interband_ε2": {"0.5 eV": 4.3, "0.75 eV": 12, "1 eV": 25, "1.25 eV": 17, "1.5 eV": 17, "2 eV": 30, "3 eV": 16, "5 eV": 7.2}, "colour_CIELAB": {"L*": 79, "a*": 0, "b*": 5, "C*": 5}, "sunlight_absorbed_by_an_opaque_piece_percent": 48, "daylight_through_a_10_nm_film_percent": 18, "width_of_hyperbolic_range_eV": 0.0, "absorption_of_a_small_sphere_in_water_um2_per_um3": {"400 to 700 nm": 12, "700 to 1350 nm": 2.8}, "mean_interband_ε2_from_800_to_2500_nm": 16}, "structure": {"cell": {"a": 4.764, "c": 7.505}, "sites": [["Dy", "2a", 0, 0, 0], ["Ag", "2b", "1/3", "2/3", 0.1803], ["Pb", "2b", "1/3", "2/3", 0.7806]], "relaxed_in": "r²SCAN", "starting_structure": "a calculated one from the Materials Project"}, "ground_state": {"method": "r²SCAN", "program": "our DFT code", "energy_above_hull_meV_per_atom": 0, "magnetic_order_without_4f_moments": "none"}, "notes_on_the_results": {"notes": ["The free electrons' plasma energy is 1.91 eV (2.1 across c and 1.4 along c). The plasmon is given for light polarised across c, where the crystal conducts best. That polarisation's ε₁ first rises through zero at 0.39 eV, but with an ε₂ of 13 that is too damped to count as a plasmon. The lowest zero that is sharp, or has little loss, is the plasmon at 12.75 eV. By axis, the lowest plasmons are: none under 8 eV (a zero at 0.39 eV is too damped) across c and 6.72 eV (a zero at 0.24 eV is too damped) along c.", "Up to 8 eV, the mean ε₂ of the transitions between bands has local peaks of 25 at 1.0 eV and 33 at 1.9 eV. For light polarised across c, the ε₂ of the transitions between bands is already over 1 at 0.3 eV, the lowest energy that is looked at, so no onset is given. A clear window, in which it stays under 1 just above the plasmon, is looked for only where the plasmon lies under 5 eV.", "The absorption of a small sphere of it in water has no strong, clear peak between 0.5 and 5 eV, but rises to 79 μm² per μm³ by 5 eV. The sphere's plasmon needs ε₁ near −3.5 and a small ε₂.", "From 2.22 eV to 3.70 eV, ε₁ is negative for one polarisation and positive for another, and that is the widest of several such stretches. But to count as hyperbolic it has to be larger in size than ε₂ in both, and no such range is 0.05 eV wide. Within that stretch it comes nearest at 3.20 eV, where ε is 4.0 + 15i across c and −3.7 + 13i along c.", "The remaining notes are on the crystal's structure and ground state.", "Learned potentials relaxed some other structures of this formula and put them higher, and DFT didn't calculate them, so one may still be lower."]}, "run_times": {"this_property": ["Our DFT code, r²SCAN single point with independent-particle optics (6 atoms, 486 k-points, 52 empty bands): 15 min on 4 vCPUs (AMD EPYC)."]}}